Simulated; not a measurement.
{"formula": "UFe2Ge2", "space_group": "I4/mmm", "property": "Raman spectrum", "method": {"name": "harmonic modes at Γ, from force constants by displacements in r²SCAN", "program": "The DFT code, with our own scripts for the modes and their symmetries", "known_error": "In our tests on 8 metals, half of 23 measured Raman lines were met within 2.1%, but three were 13 to 15% off."}, "notes": ["Only a few kinds of bond are examined in naming a mode's motion, so it may also stretch others.", "The lines' areas aren't calculated.", "Scattering by magnons is left out.", "The k-points can move a metal's low modes far: in our tests a denser mesh raised one by half in one metal, and made a large imaginary one real in another.", "The vibrations are calculated without spin–orbit coupling, which can shift them with such heavy atoms.", "The remaining notes are on the crystal's structure and ground state.", "A partly filled 5f shell has several states in r²SCAN, and a calculation can end in one that is up to 0.1 eV per atom above the lowest, with another gap and another ranking of the magnetic orders. In our tests, r²SCAN's volumes for metals with moments on uranium ran from 4% too small to 7% too large.", "DFT can miss strong correlation in the 5f bands of uranium, so the real states at the Fermi level may be quite different.", "r²SCAN can give a metal moments that are too large, or that the real one lacks, and can choose the wrong order."], "caution": "Some of these results are doubtful; see the notes after them.", "values": {"lines_allowed_by_symmetry": 4, "strongest_line_cm-1": null, "strongest_line_percent_of_area": null, "strongest_line_efficiency_1e-9_per_cm_per_sr": null, "total_efficiency_1e-9_per_cm_per_sr": null, "lines": [{"frequency_cm-1": 77, "symmetry": "Eg", "kinetic_energy_and_motion": "Fe 53%, Ge 47%"}, {"frequency_cm-1": 195, "symmetry": "B1g", "kinetic_energy_and_motion": "Fe 100%"}, {"frequency_cm-1": 252, "symmetry": "Eg", "kinetic_energy_and_motion": "Ge 53%, Fe 47%; stretches Fe–Ge"}, {"frequency_cm-1": 256, "symmetry": "A1g", "kinetic_energy_and_motion": "Ge 100%; stretches Ge–Ge"}], "optical_modes_by_where_symmetry_allows_them": {"Raman": "A1g + B1g + 2Eg", "infrared": "2A2u + 2Eu"}}, "structure": {"cell": {"a": 4.041, "c": 10.395}, "sites": [["U", "2a", 0, 0, 0], ["Fe", "4d", 0, 0.5, 0.25], ["Ge", "4e", 0, 0, 0.3816]], "relaxed_in": "r²SCAN", "starting_structure": "a calculated one from the Materials Project"}, "ground_state": {"method": "r²SCAN", "program": "dft", "energy_above_hull_meV_per_atom": 0, "magnetic_order": "ferrimagnetic"}, "notes_on_the_results": {"notes": ["In r²SCAN the crystal has no gap, so any laser would be in resonance.", "A separate calculation of its harmonic spectrum, by frozen waves, found no imaginary mode at its own wavevectors.", "The remaining notes are on the crystal's structure and ground state.", "Learned potentials relaxed some other structures of this formula and put them higher, and DFT didn't calculate them, so one may still be lower.", "The ground state's moments on uranium are the spins alone, without the orbital moments that spin–orbit coupling brings. The real moments on uranium, and their order, may be quite different, and in many such metals they vanish."]}, "run_times": {"this_property": ["r²SCAN finite-difference Γ-point phonons with their ground state (5 atoms, 1,125 k-points, spin-polarised): 1.8 min on 16 vCPUs (AMD EPYC)."]}}